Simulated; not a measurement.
{"formula": "NaNiUS4", "space_group": "P2_1/m", "property": "magnetic ground state among collinear orders", "method": {"name": "r²SCAN", "program": "dft", "known_error": "On compounds of Ce, Yb and the actinides in our tests, it told rightly whether a magnet has a net moment or is an antiferromagnet in 29 of 41, and gave moments to 30 of 43 that have no magnetic order. Its competing phases and elements may have used any of our builds. Put on one zero, their energies agreed within 0.13 meV per atom in nine of ten, but about one magnetic run in fifty ended in another state."}, "notes": ["The moments are spins alone, and a site's is that within a sphere whose radius is about 0.4 of its atom's shortest bond.", "A label such as S1 counts that element's sites, in the structure's order.", "The values with spin–orbit coupling rest on a further run, with no atom moved and the spins started along c. All the others leave it out. A small change in an actinide's spin doesn't show that the coupling matters little.", "A partly filled 5f shell has several states in r²SCAN, and a calculation can end in one that is up to 0.1 eV per atom above the lowest, with another gap and another ranking of the magnetic orders.", "The moments on uranium are the spins alone, without the orbital moment, which opposes the spin and is usually as large or larger. The real moments on uranium, and their order, may be quite different, or they may vanish.", "Plain r²SCAN's moments in the antiferromagnetic metals that we tested were about right where the measured ones are large, but 1 to 2 μB too high where those are about 2 μB or less. Plain r²SCAN also gives moments, small or large, to many metals that have no magnetic order.", "r²SCAN puts the filled 5f levels of uranium too high and the empty ones too low, which can close a gap.", "Without a U, r²SCAN can turn an insulating sulfide or selenide with moments into a metal, as r²SCAN did GaV₄S₈ in our tests, though most such metals had no gap in HSE06 either."], "caution": "Some of these results are doubtful; see the notes after them.", "values": {"magnetic_order": "antiferromagnetic", "kind_of_order_is_decided_in_this_method": true, "net_moment_μB_per_formula_unit": 0.0, "site_moments_μB": {"Ni": [0.98, -0.98], "U": [1.63, -1.63], "S1": [0.12, -0.12], "S2": [0.13, -0.13], "S3": [0.07, -0.07]}, "with_spin_orbit": {"sizes_of_spin_moments_μB": {"Ni": 1.0, "U": 1.43}}, "without_it_on_the_same_k_points": {"sizes_of_spin_moments_μB": {"Ni": 1.03, "U": 1.6}}, "list_of_orders": [{"order": "the ground state's order (spins opposed in all of the Ni–U pairs at 3.20 Å, all at 3.41 Å, none of the U–U pairs at 5.64 Å, all of the Ni–Ni pairs at 5.92 Å and none of the Ni–U pairs at 6.96 Å)", "energy_meV_per_magnetic_atom": -0.3}, {"order": "Ni opposed to U (spins opposed in all of the Ni–U pairs at 3.20 Å, all at 3.41 Å, none of the U–U pairs at 5.64 Å, none of the Ni–Ni pairs at 5.92 Å and all of the Ni–U pairs at 6.96 Å)", "energy_meV_per_magnetic_atom": 0}, {"order": "spins opposed in all of the Ni–U pairs at 3.20 Å, half at 3.41 Å, all of the U–U pairs at 5.64 Å, half of the Ni–Ni pairs at 5.92 Å and none of the Ni–U pairs at 6.96 Å (0.7 μB on Ni)", "energy_meV_per_magnetic_atom": 0.8}]}, "structure": {"cell": {"a": 6.645, "b": 5.661, "c": 8.125, "beta": 107.93}, "sites": [["Na", "2e", 0.2151, 0.25, 0.4391], ["Ni", "2e", 0.7259, 0.25, 0.8047], ["U", "2e", 0.2375, 0.25, 0.9391], ["S", "2e", 0.9169, 0.25, 0.0802], ["S", "2e", 0.938, 0.25, 0.6442], ["S", "4f", 0.4789, 0.5116, 0.7736]], "relaxed_in": "r²SCAN", "starting_structure": "a calculated one from the Alexandria database"}, "ground_state": {"method": "r²SCAN", "program": "dft", "energy_above_hull_meV_per_atom": 132}, "notes_on_the_results": {"notes": ["By their coarse meshes of k-points, the list's energies can be several meV off.", "Spins are opposed in all of the Ni–U pairs at 3.23 Å and in all at 3.48 Å. The pairs that S bridges at over 140° are U–S–U at 5.66 Å (141°), all parallel.", "This is the lowest state found from 27 collinear starts. The list's distances and energies, per Ni or U atom, are from rougher runs with fewer k-points, on the structure to which parallel spins first relaxed. With the two compared states relaxed and with the full k-points, this state lies 2.3 meV per Ni or U atom below the state that parallel spins led to. Some spins of a parallel start turned over by themselves, so there is no relaxed parallel state to compare with. The list leaves out further states, from +3.6 up.", "Spin–orbit coupling takes the ground state's density of states at the Fermi level from 0.40 to 0.48 per eV per atom."]}}